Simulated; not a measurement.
{"formula": "CoAgZn2", "space_group": "P4/mmm", "property": "optical response and colour of a metal", "method": {"name": "r²SCAN", "program": "dft", "known_error": "In our tests on 21 metals, its reflectance near 633 nm missed the measured one by 4 percentage points in the median, but by 19 to 28 in copper, TiN and AuAl₂, and in an earlier test by 38 in VN."}, "notes": ["The spectrum is that of independent particles, without local fields or spin–orbit coupling. The free electrons' damping isn't calculated, but taken as 0.1 eV. The transitions between bands are smeared by 0.1 eV, and their lifetimes, which would smooth peaks and dips, are left out.", "A reflectance is a flat surface's at normal incidence, and the colour is that of its mirror reflection in daylight. They and ε are means over polarisations. The film is free-standing and has that mean ε, and the sunlight is AM1.5G. The sphere is far smaller than the wavelength, and a value for a range is a mean over photon energy.", "r²SCAN puts the filled d bands of Ag too high, so any transitions from them begin too low, in a true metal by some tenths of an eV. These are the figures of the magnetic order that is given, and can change much with that order. The plasma energy and colour can be far off if the moments are false.", "The lowest plasmon is taken as the first energy at which ε₁ rises through zero with an ε₂ under 2, or under 5 if that zero is sharp. The strongest peak of energy loss can lie far higher. Over 8 eV ε₁ often grazes zero, so the plasmon can be many eV wide, and another zero could have counted. Its energy hasn't been tested against measurement.", "The remaining notes are on the crystal's structure and ground state.", "r²SCAN puts the magnetic metals Cr, Fe and Co too low in energy beside many of their compounds, so one that has been made can seem unstable, most of all where that element is among its competing phases.", "r²SCAN can give a metal moments that are too large, or that the real one lacks, and can choose the wrong order."], "structure": {"cell": {"a": 2.961, "c": 6.263}, "sites": [["Co", "1a", 0, 0, 0], ["Ag", "1b", 0, 0, 0.5], ["Zn", "2h", 0.5, 0.5, 0.2157]], "relaxed_in": "r²SCAN", "starting_structure": "a calculated one from the Alexandria database"}, "values": {"unscreened_plasma_energy_of_free_electrons_eV": 5.27, "least_unscreened_plasma_energy_over_polarisations_eV": 4.02, "polarisation_of_plasmon_and_onset": "across c", "lowest_plasmon_eV": 12.03, "interband_onset_eV": null, "reflectance_percent": {"450 nm": 54, "550 nm": 65, "633 nm": 67, "650 nm": 67}, "permittivity_at_633_nm": {"ε1": -10, "ε2": 24}, "interband_ε2": {"0.5 eV": 27, "0.75 eV": 17, "1 eV": 21, "1.25 eV": 29, "1.5 eV": 36, "2 eV": 22, "3 eV": 9.0, "5 eV": 8.0}, "plasmonic_quality_−ε1/ε2_at_633_nm": 0.42, "colour_CIELAB": {"L*": 84, "a*": -2, "b*": 10, "C*": 10}, "sunlight_absorbed_by_an_opaque_piece_percent": 37, "daylight_through_a_10_nm_film_percent": 22, "width_of_hyperbolic_range_eV": 0.0, "absorption_of_a_small_sphere_in_water_um2_per_um3": {"400 to 700 nm": 19, "700 to 1350 nm": 4.3}, "mean_interband_ε2_from_800_to_2500_nm": 25}, "ground_state": {"method": "r²SCAN", "program": "dft", "energy_above_hull_meV_per_atom": 52, "magnetic_order": "antiferromagnetic"}, "notes_on_the_results": {"notes": ["The free electrons' plasma energy is 5.27 eV (5.8 across c and 4.0 along c). The plasmon is given for light polarised across c, where the crystal conducts best. That polarisation's ε₁ first rises through zero at 1.18 eV, but with an ε₂ of 28 that is too damped to count as a plasmon. The lowest zero that is sharp, or has little loss, is the plasmon at 12.03 eV.", "Up to 8 eV, the mean ε₂ of the transitions between bands has local peaks of 36 at 1.5 eV and 11 at 4.4 eV. For light polarised across c, the ε₂ of the transitions between bands is already over 1 at 0.3 eV, the lowest energy that is looked at, so no onset is given. A clear window, in which it stays under 1 just above the plasmon, is looked for only where the plasmon lies under 5 eV.", "At 633 nm, depending on the polarisation, it reflects 70% across c and 62% along c, a contrast of 8 points.", "The absorption of a small sphere of it in water has no strong, clear peak between 0.5 and 5 eV, but rises to 68 μm² per μm³ by 5 eV. The sphere's plasmon needs ε₁ near −3.5 and a small ε₂.", "From 3.48 eV to 4.43 eV, ε₁ is negative for one polarisation and positive for another, and that is the widest of several such stretches. But to count as hyperbolic it has to be larger in size than ε₂ in both, and no such range is 0.05 eV wide. Within that stretch it comes nearest at 4.22 eV, where ε is 2.1 + 9.9i across c and −2.2 + 10i along c."]}, "run_times": {"this_property": ["r²SCAN single point with independent-particle optics (8 atoms, 810 k-points, 405-point k-mesh for the optics, 107 bands, k·p interpolation between the k-points, spin-polarised): 2.6 min on 4 vCPUs (AMD EPYC)."]}}